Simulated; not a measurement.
{"formula": "Na2MgIrO4", "space_group": "P2/m", "property": "band gap", "method": {"name": "HSE06, without phonons or spin–orbit coupling", "program": "The DFT code (and the DFT code for the ground state's spin–orbit coupling)", "known_error": "In our one test on a magnet of a 4d or 5d metal HSE06's gap was about 2 eV wider than the measured one, and in 44 magnetic insulators of 3d metals it missed by 0.7 eV on average."}, "notes": ["The least direct gap is taken within one spin.", "HSE06's band edges were sought on its k-mesh, at points where the ground state's bands lie at or near their edges, and where its own levels pointed to a narrower gap. So a place that symmetry doesn't fix is usually taken from those bands, and is only rough.", "HSE06 with spin–orbit coupling isn't set up here for magnets.", "Spin–orbit coupling, which is left out, may change this gap.", "An atomic sphere holds only a third to three quarters of a 4d or 5d ion's spin.", "Coordinates of k are in the reciprocal axes of the conventional cell.", "The remaining notes are on the crystal's structure and ground state.", "The ground state's two gaps alone don't show whether spin–orbit coupling has inverted the bands.", "Without a U, r²SCAN can turn an insulating oxide or halide with moments into a metal.", "The magnetic orders were compared without spin–orbit coupling, which is strong on Ir, and can change which is lowest.", "r²SCAN can give a metal moments that are too large, or that the real one lacks, and can choose the wrong order."], "caution": "Some of these results are doubtful; see the notes after them.", "structure": {"cell": {"a": 5.238, "b": 3.135, "c": 5.539, "beta": 109.01}, "sites": [["Na", "1a", 0, 0, 0], ["Na", "1e", 0.5, 0.5, 0], ["Mg", "1f", 0, 0.5, 0.5], ["Ir", "1g", 0.5, 0, 0.5], ["O", "2m", 0.242, 0, 0.704], ["O", "2n", 0.2786, 0.5, 0.3006]], "relaxed_in": "r²SCAN", "starting_structure": "a calculated one from the Alexandria database"}, "values": {"band_gap_eV": 1.25, "gap_type": "indirect, but nearly direct", "valence_top_at": "near k = (0.18, 0.29, 0.19)", "conduction_bottom_at": "near k = (0.24, 0.32, 0.29)", "least_direct_gap_eV": 1.27, "least_direct_gap_at": "near k = (0.24, 0.32, 0.29)", "band_gap_with_spin_orbit_eV": null, "sizes_of_the_largest_moments_within_atomic_spheres_μB": {"Ir": 0.52}}, "ground_state": {"method": "r²SCAN", "program": "The DFT code, and the DFT code for spin–orbit coupling, in r²SCAN's locally collinear form", "energy_above_hull_meV_per_atom": 6, "band_gap_eV": 0.0, "band_gap_with_spin_orbit_eV": 0.06, "magnetic_order": "ferromagnetic", "kind_of_order_is_decided_in_this_method": false}, "notes_on_the_results": {"notes": ["At their nearest, the two edges' k-points lie 0.18 Å⁻¹ apart.", "Both edges belong to the minority spin.", "HSE06's state is the lower of two that were found with the d or f orbitals filled differently, by 2 meV per atom.", "HSE06 can hold up moments and open a false gap in a compound of a 4d or 5d metal that is really a metal, as many ruthenates and molybdates are.", "The structure was relaxed as a metal's, since r²SCAN leaves it no gap.", "The remaining notes are on the crystal's structure and ground state.", "The magnetic order is undecided, since the lowest states are too close to rank with confidence.", "Spin–orbit coupling takes the ground state's largest spin moment from 0.47 to 0.08 μB.", "The run with the coupling has a gap of 0.06 eV, and the ground state has none without it, where one under 0.05 eV counts as none. The spins' common axis was held where it started, and another may be lower in energy.", "With spin–orbit coupling, Ir's spin density can point many ways within each atom, and r²SCAN has no unique form for that. The run with it takes the locally collinear form, which follows the spin's direction at each point. The gap and Ir's spin can depend strongly on that choice, and on the code. The projected form, which is the DFT code's default and takes only the spin along one axis, tends to give narrower gaps, and the multicollinear form wider ones. None is known to be the most accurate."]}, "run_times": {"this_property": ["HSE06 single point with band energies, 3 runs (8 atoms, 180 k-points, spin-polarised): from 18 s to 43 s (both of those: bands at 18 k-points) on 16 vCPUs, summing to 83 s.", "PBEsol+U single point, 2 runs (8 atoms, 45 k-points, spin-polarised): 6 to 12 s each on 4 vCPUs (AMD EPYC).", "PBEsol+U search for the lowest filling of the orbitals (8 atoms, 45 k-points, spin-polarised, light settings): 32 s on 4 vCPUs (AMD EPYC).", "PBEsol+U single point, 3 runs (8 atoms, 45 k-points, spin-polarised): 4 to 6 s each on 4 vCPUs (AMD EPYC), summing to 14 s.", "Together these used 26 vCPU-minutes."]}}